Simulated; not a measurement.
{"material": "amorphous SiO₂/largely crystalline HfO₂ with an oxide layer of 75% Ti and 25% Ge", "family": "dipole layers between amorphous silica and largely crystalline hafnia", "design": {"dopant": "Ti", "codopant": "Ge", "share": 25}, "added_cations_1e14_per_cm2": {"Ge": 1.81, "Ti": 5.44}, "method": "Learned potentials made this structure. NEP89 quenched the two films, and PET-MAD relaxed them, and then, with every mass set to 25 u, melted the middle of the stack at 5000 K, held it at 3200 K for 4.5 ps, cooled it to 1400 K in 9 ps and then to 100 K, and relaxed it. r²SCAN at 500 eV (PAW, Γ point, dipole correction) then relaxed it for up to 12 steps, towards 0.12 eV/Å. Atoms tagged 0 stayed where the potentials put them, and those tagged 2 moved as one body. The undoped stacks' and crystalline oxides' values were calculated beforehand in the DFT code, with the same PAW files. A threshold shift is the vacuum step of a blank, which is the same stack with a layer of HfO₂, less this stack's.", "check_against_measurements": "This method missed its check: for six elements, differences between mean shifts were 0.32 V off, where 0.25 was allowed and predicting no change gives 0.44. That supports a large change's direction, and not its size. The other quantities are unchecked. No measured shift was compared for Ge. Measured with Ti alone, in other stacks: about +0.25 V for 1 nm of its oxide (Maeng et al., Applied Physics Letters 96, 082905, 2010).", "limits": "There is no silicon channel, gate metal or fixed charge, and the layer was put at the interface by hand. The potentials have no explicit long-range electrostatics. PET-MAD's energies favour large dipoles more than r²SCAN's do, so it probably exaggerates differences between layers. The slab's free faces can set its gap. The melt's height is fixed by an assumed volume for each oxide, which the added thickness mostly repeats.", "note": "This is one small glass. Its step scatters from glass to glass by 0.6 to 1.2 V, depending on the layer, so only the mean of many is a prediction. A state's shares are as the DFT code divides it among the atoms, and another division would give other shares.", "zero_of_the_shifts": "The blank only adds HfO₂ to HfO₂, which should shift nothing, yet its vacuum step lies 0.26 ± 0.05 V from that of the stack with no layer, for an unknown cause. So the zero of these shifts is unsure by about that much, and those from the blank were mostly more negative than the measured ones. This layer's mean shift is negative from the blank and positive from the stack with no layer, so the calculation doesn't show which way it moves a threshold.", "threshold_shift_of_all_cells_V": {"mean": -0.078, "standard_error": 0.054, "cells": 124, "mean_from_the_stack_with_no_layer": 0.187}, "r2SCAN": {"vacuum_step_hafnia_less_silica_eV": -2.077, "slab_gap_eV": 3.417, "highest_filled_state_shares": {"O": 0.96, "Si": 0.0, "Hf": 0.03, "Ti": 0.0, "Ge": 0.01}, "lowest_empty_state_shares": {"O": 0.19, "Si": 0.0, "Hf": 0.05, "Ti": 0.76, "Ge": 0.0}, "threshold_shift_V": 0.557, "largest_force_left_eV_per_angstrom": 0.079, "dopants": {"Ge": {"effective_coordination_number": 4.17, "oxygen_bond_angstrom": 1.789, "share_of_its_oxygens_on_Si": 0.0, "share_of_its_oxygens_on_Hf": 0.78}, "Ti": {"effective_coordination_number": 4.4, "oxygen_bond_angstrom": 1.864, "share_of_its_oxygens_on_Si": 0.33, "share_of_its_oxygens_on_Hf": 0.5}}, "Si_O_Si_bridges": 42, "oxygens_on_one_Si": 12, "O_O_bonds": 0}, "structure_from_the_learned_potentials": {"cell_angstrom": [10.5, 10.5, 29.0], "elements": "O Si O Si O O O Si O O Si Si O O Si Si O Si O Si O O O O O O Si O O Si Si O Si O O O O O O O O O Si O Si Si Si Si O O O O O O O O Si Si O O O O Si Si O O Si O O O O Si O O Hf O Hf O O O O O O O Hf Hf O Hf O O O O O O O O O O O Hf O Hf O O O Hf Hf O Hf O Hf O O O O Hf O O O O O Hf Hf Hf O Hf O Hf O O O O O Hf Hf O Hf Hf Hf O Hf O Hf O O O Ti O O O Ti Ge O O O Ti O Ti Ge O O O Ti O O O O Ti", "tags": "100110101110011100010110001110011100100000011001011110001000101100111110121121111111111222122111222222212111222122212121222111112221211222211122111111111111111111111111", "positions_angstrom": [[4.1, 2.655, 14.204], [8.084, 5.656, 6.553], [2.458, 1.23, 7.749], [1.108, 1.496, 11.703], [4.057, 6.132, 9.884], [4.621, 7.228, 5.458], [2.647, 3.115, 9.74], [8.967, 0.831, 7.138], [3.851, 7.067, 12.25], [6.06, 8.151, 10.512], [3.065, 3.455, 11.262], [7.81, 8.662, 6.755], [7.625, 8.585, 8.388], [7.266, 10.406, 10.585], [3.024, 6.32, 11.128], [6.651, 9.276, 9.532], [8.011, 5.58, 8.182], [2.859, 3.557, 5.72], [8.404, 7.239, 6.226], [7.465, 4.755, 13.512], [5.014, 1.647, 7.196], [0.029, 9.92, 18.301], [8.063, 2.296, 11.251], [6.356, 9.006, 6.123], [0.539, 3.223, 7.918], [4.599, 8.04, 7.922], [5.221, 2.761, 13.032], [9.344, 4.342, 10.094], [5.61, 8.134, 13.74], [5.016, 5.669, 5.872], [3.93, 6.607, 8.348], [9.796, 9.642, 10.85], [1.222, 7.398, 9.15], [2.422, 4.898, 11.606], [9.648, 1.973, 6.189], [4.716, 5.544, 7.45], [1.16, 0.834, 10.228], [10.43, 6.488, 8.906], [6.643, 5.344, 5.788], [5.637, 10.237, 8.711], [2.336, 6.854, 8.106], [2.965, 3.714, 7.332], [6.07, 1.26, 8.343], [6.467, 3.505, 13.719], [4.011, 7.842, 13.633], [10.417, 3.417, 6.399], [4.815, 8.59, 6.392], [6.765, 1.395, 11.018], [9.85, 0.458, 8.432], [8.374, 6.698, 10.582], [5.805, 1.394, 12.333], [2.498, 2.193, 12.1], [1.764, 7.214, 10.668], [3.967, 4.629, 5.125], [7.546, 1.38, 7.696], [0.984, 8.976, 8.997], [3.72, 2.433, 15.762], [3.644, 0.997, 6.607], [3.87, 9.921, 6.177], [9.304, 4.615, 6.168], [4.6, 3.57, 11.757], [1.226, 3.705, 5.417], [9.043, 5.794, 9.428], [9.17, 3.442, 11.421], [8.76, 9.914, 6.35], [3.258, 1.998, 5.361], [0.159, 10.214, 9.603], [3.12, 9.208, 13.639], [5.995, 2.068, 9.733], [8.806, 4.338, 12.703], [8.783, 0.257, 13.678], [2.073, 2.758, 8.284], [8.184, 2.212, 15.62], [3.271, 9.124, 22.053], [1.856, 3.479, 18.551], [8.581, 5.296, 19.997], [1.519, 8.01, 22.338], [1.449, 7.615, 20.234], [1.75, 8.968, 16.043], [0.303, 8.591, 13.737], [0.824, 0.335, 12.782], [8.65, 2.546, 20.093], [5.392, 2.615, 20.211], [5.206, 8.524, 16.379], [4.934, 8.909, 18.32], [3.038, 6.457, 19.713], [1.618, 0.183, 20.253], [10.27, 0.097, 23.441], [8.518, 4.194, 23.867], [5.017, 4.194, 23.875], [7.954, 5.394, 14.893], [8.521, 1.388, 23.816], [1.521, 9.448, 23.865], [4.919, 7.468, 20.062], [6.31, 0.121, 15.147], [0.653, 1.922, 17.954], [10.268, 9.124, 22.052], [8.518, 9.446, 23.867], [5.018, 6.637, 23.818], [3.27, 5.344, 23.443], [10.266, 1.347, 21.857], [3.271, 0.093, 23.444], [1.516, 6.638, 23.81], [8.46, 0.01, 16.654], [1.515, 1.39, 23.814], [10.376, 1.053, 19.736], [10.24, 6.549, 19.742], [8.48, 0.004, 19.637], [6.769, 0.095, 23.444], [3.272, 3.874, 22.052], [8.517, 2.758, 22.341], [6.97, 2.45, 18.198], [6.765, 3.875, 22.054], [3.271, 1.347, 21.861], [5.02, 9.445, 23.871], [4.983, 3.364, 18.415], [6.764, 6.598, 21.862], [6.233, 0.048, 17.97], [6.766, 9.126, 22.051], [1.193, 2.806, 20.267], [10.269, 6.596, 21.857], [8.518, 8.009, 22.341], [6.768, 5.343, 23.445], [2.22, 7.082, 16.247], [3.621, 4.607, 19.247], [9.155, 6.202, 16.216], [4.936, 10.371, 20.129], [8.641, 9.088, 18.08], [1.522, 4.196, 23.867], [3.27, 6.597, 21.86], [5.022, 1.388, 23.82], [6.406, 4.924, 18.697], [8.52, 6.635, 23.811], [1.601, 0.179, 17.219], [6.914, 6.604, 19.8], [10.27, 3.872, 22.052], [5.019, 8.007, 22.342], [1.521, 2.758, 22.34], [10.27, 5.344, 23.44], [1.23, 5.406, 18.902], [6.743, 1.05, 19.753], [8.157, 8.288, 12.829], [5.018, 2.757, 22.344], [6.768, 1.349, 21.86], [0.039, 2.683, 11.749], [9.684, 7.31, 17.959], [8.119, 3.914, 18.806], [8.591, 7.824, 20.241], [6.615, 5.783, 12.583], [2.864, 1.09, 15.893], [6.788, 1.244, 16.459], [9.213, 0.851, 15.254], [5.189, 2.365, 16.536], [3.441, 6.854, 14.791], [8.04, 7.985, 16.04], [6.507, 8.786, 15.217], [3.352, 1.999, 18.832], [9.54, 9.451, 12.651], [3.291, 0.574, 19.951], [3.364, 7.256, 17.921], [3.18, 9.973, 18.345], [0.416, 0.56, 15.444], [7.118, 7.281, 11.741], [0.561, 6.149, 15.798], [3.086, 3.616, 16.745], [9.073, 4.568, 17.475], [6.84, 8.03, 18.456], [1.504, 9.809, 14.21]]}, "structure_after_r2SCAN": {"cell_angstrom": [10.5, 10.5, 29.0], "elements": "O Si O Si O O O Si O O Si Si O O Si Si O Si O Si O O O O O O Si O O Si Si O Si O O O O O O O O O Si O Si Si Si Si O O O O O O O O Si Si O O O O Si Si O O Si O O O O Si O O Hf O Hf O O O O O O O Hf Hf O Hf O O O O O O O O O O O Hf O Hf O O O Hf Hf O Hf O Hf O O O O Hf O O O O O Hf Hf Hf O Hf O Hf O O O O O Hf Hf O Hf Hf Hf O Hf O Hf O O O Ti O O O Ti Ge O O O Ti O Ti Ge O O O Ti O O O O Ti", "tags": "100110101110011100010110001110011100100000011001011110001000101100111110121121111111111222122111222222212111222122212121222111112221211222211122111111111111111111111111", "positions_angstrom": [[4.215, 2.624, 14.276], [8.084, 5.656, 6.553], [2.458, 1.23, 7.749], [1.168, 1.477, 11.709], [4.073, 6.139, 9.884], [4.621, 7.228, 5.458], [2.67, 3.122, 9.74], [8.967, 0.831, 7.138], [3.879, 7.079, 12.254], [6.096, 8.175, 10.548], [3.117, 3.46, 11.262], [7.81, 8.662, 6.755], [7.625, 8.585, 8.388], [7.296, 10.426, 10.569], [3.047, 6.328, 11.132], [6.663, 9.287, 9.535], [8.011, 5.58, 8.182], [2.859, 3.557, 5.72], [8.404, 7.239, 6.226], [7.563, 4.763, 13.545], [5.014, 1.647, 7.196], [0.226, 9.816, 18.38], [8.077, 2.325, 11.241], [6.356, 9.006, 6.123], [0.539, 3.223, 7.918], [4.599, 8.04, 7.922], [5.299, 2.772, 13.066], [9.38, 4.34, 10.1], [5.721, 8.093, 13.749], [5.016, 5.669, 5.872], [3.93, 6.607, 8.348], [9.825, 9.656, 10.866], [1.225, 7.396, 9.152], [2.466, 4.898, 11.616], [9.648, 1.973, 6.189], [4.716, 5.544, 7.45], [1.19, 0.826, 10.227], [10.43, 6.488, 8.906], [6.643, 5.344, 5.788], [5.637, 10.237, 8.711], [2.336, 6.854, 8.106], [2.965, 3.714, 7.332], [6.07, 1.26, 8.343], [6.546, 3.525, 13.753], [4.123, 7.81, 13.648], [10.417, 3.417, 6.399], [4.815, 8.59, 6.392], [6.79, 1.41, 11.011], [9.85, 0.458, 8.432], [8.391, 6.696, 10.579], [5.866, 1.408, 12.356], [2.549, 2.196, 12.097], [1.777, 7.209, 10.669], [3.967, 4.629, 5.125], [7.546, 1.38, 7.696], [0.984, 8.976, 8.997], [3.905, 2.363, 15.842], [3.644, 0.997, 6.607], [3.87, 9.921, 6.177], [9.304, 4.615, 6.168], [4.642, 3.585, 11.811], [1.226, 3.705, 5.417], [9.052, 5.783, 9.425], [9.217, 3.432, 11.424], [8.76, 9.914, 6.35], [3.258, 1.998, 5.361], [0.173, 10.221, 9.599], [3.26, 9.191, 13.708], [5.99, 2.067, 9.738], [8.885, 4.328, 12.718], [8.947, 0.21, 13.734], [2.073, 2.758, 8.284], [8.324, 2.146, 15.65], [3.485, 9.038, 22.134], [2.051, 3.385, 18.638], [8.8, 5.215, 20.045], [1.733, 7.924, 22.419], [1.657, 7.532, 20.317], [1.914, 8.882, 16.079], [0.426, 8.536, 13.748], [0.953, 0.296, 12.791], [8.857, 2.473, 20.167], [5.606, 2.536, 20.29], [5.394, 8.385, 16.448], [5.137, 8.784, 18.38], [3.236, 6.366, 19.785], [1.833, 0.079, 20.326], [10.483, 0.011, 23.522], [8.732, 4.108, 23.948], [5.231, 4.108, 23.956], [8.082, 5.4, 14.924], [8.735, 1.302, 23.897], [1.735, 9.362, 23.946], [5.119, 7.371, 20.128], [6.519, -0.011, 15.258], [0.865, 1.815, 18.039], [10.482, 9.038, 22.133], [8.732, 9.36, 23.948], [5.232, 6.551, 23.898], [3.484, 5.258, 23.524], [10.48, 1.261, 21.937], [3.485, 0.007, 23.525], [1.73, 6.552, 23.891], [8.708, 0.02, 16.766], [1.729, 1.304, 23.894], [10.589, 0.951, 19.816], [10.444, 6.5, 19.81], [8.681, -0.074, 19.732], [6.983, 0.009, 23.524], [3.485, 3.788, 22.133], [8.731, 2.673, 22.422], [7.163, 2.345, 18.273], [6.979, 3.789, 22.135], [3.485, 1.261, 21.942], [5.233, 9.359, 23.951], [5.173, 3.283, 18.494], [6.978, 6.512, 21.942], [6.48, -0.085, 18.055], [6.98, 9.04, 22.132], [1.404, 2.71, 20.35], [10.482, 6.51, 21.938], [8.732, 7.924, 22.422], [6.981, 5.257, 23.526], [2.399, 7.013, 16.298], [3.813, 4.522, 19.323], [9.318, 6.156, 16.267], [5.146, 10.28, 20.211], [8.815, 9.038, 18.141], [1.736, 4.11, 23.948], [3.484, 6.511, 21.94], [5.236, 1.302, 23.9], [6.606, 4.825, 18.797], [8.734, 6.549, 23.892], [1.791, 0.065, 17.273], [7.124, 6.505, 19.88], [10.484, 3.786, 22.133], [5.233, 7.921, 22.423], [1.734, 2.672, 22.421], [10.484, 5.258, 23.521], [1.409, 5.312, 18.996], [6.943, 0.957, 19.836], [8.268, 8.26, 12.866], [5.232, 2.671, 22.425], [6.981, 1.263, 21.94], [0.064, 2.632, 11.763], [9.84, 7.231, 18.027], [8.316, 3.828, 18.867], [8.792, 7.743, 20.329], [6.707, 5.801, 12.634], [3.05, 1.026, 15.996], [6.986, 1.158, 16.543], [9.39, 0.8, 15.307], [5.376, 2.261, 16.606], [3.588, 6.81, 14.816], [8.236, 7.976, 16.101], [6.662, 8.666, 15.252], [3.565, 1.922, 18.929], [9.654, 9.408, 12.672], [3.501, 0.478, 20.013], [3.531, 7.184, 17.995], [3.404, 9.902, 18.396], [0.597, 0.491, 15.485], [7.179, 7.3, 11.765], [0.716, 6.114, 15.845], [3.3, 3.544, 16.842], [9.222, 4.496, 17.505], [7.044, 7.908, 18.524], [1.615, 9.758, 14.217]]}, "run_times": ["melt and quench of 2 cells with the learned potential PET-MAD, 64 runs (168 atoms): 2,078 to 5,121 s each on 4 vCPUs (AMD EPYC, Intel Xeon).", "r²SCAN relaxation, 128 runs (168 atoms): 101 to 669 s each on 16 vCPUs (AMD EPYC, Intel Xeon).", "HSE06 single point, 4 runs (168 atoms): 376 to 597 s each on 16 vCPUs (AMD EPYC)."]}